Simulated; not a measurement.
{"formula": "ZnP2O6", "space_group": "C2/c", "property": "surface energy and band edges", "of": {"face": "(1 1 0)", "termination": "O, with ZnO at 0.39 Å beneath it as cut"}, "method": {"name": "r²SCAN on a slab, with HSE06 for the band edges that are marked so", "program": "dft", "known_error": "In our tests on ten faces, ionisation energies were on average 0.4 eV off in HSE06 and 0.8 in r²SCAN, and up to 1.1 and 1.7 too low (MgO), and seven faces' affinities 0.3 and 0.4 eV off on average, and up to 0.9 and 1.2; the surface energy is untested."}, "notes": ["The band edges are the crystal's own, and leave out the face's states in the gap.", "The cut breaks 12.5 Zn–O (2.05 to 2.22 Å) bonds per nm², for the two new faces together.", "The slab is bare and stoichiometric. A learned potential (PET-OMat) chose its cut and starting positions, from which r²SCAN relaxed it, with its middle held. A reconstruction may have been missed.", "The remaining notes are on the crystal's structure and ground state.", "The gap in r²SCAN is typically 20 to 30% too narrow, by our tests."], "values": {"surface_energy_J_per_m2": 0.55, "ionisation_energy_eV": 8.23, "electron_affinity_eV": 2.51, "ionisation_energy_hse06_eV": 9.18, "electron_affinity_hse06_eV": 2.1, "gap_at_face_eV": 5.22, "empty_surface_states_below_conduction_bottom_eV": 0.49, "tensile_surface_stress_averaged_over_directions_N_per_m": 2.2, "outer_atoms_move_out_from_slab_middle_A": {"O": 0.09}}, "structure": {"cell": {"a": 9.752, "b": 8.874, "c": 4.982, "beta": 108.44}, "sites": [["Zn", "4e", 0, 0.117, 0.25], ["P", "8f", 0.2132, 0.4101, 0.241], ["O", "8f", 0.125, 0.0734, 0.6578], ["O", "8f", 0.148, 0.494, 0.4584], ["O", "8f", 0.1495, 0.2571, 0.191]], "relaxed_in": "r²SCAN", "starting_structure": "a measured one from the Crystallography Open Database", "slab": {"atoms": 54, "thickness_A": 19.2, "surface_cell": {"a": 4.98, "b": 6.59, "gamma": 76.5}}}, "ground_state": {"method": "r²SCAN", "program": "dft", "energy_above_hull_meV_per_atom": 0, "magnetic_order": "none"}, "notes_on_the_results": {"notes": ["Another cut of this face gives 0.63 J/m²."]}, "run_times": {"this_property": ["The learned potential PET-OMat, first guess at the structure, which DFT may not use (18 atoms): 11 s on 4 vCPUs (AMD EPYC).", "The learned potential PET-OMat, screening and relaxations of candidate slabs, 3 runs (at most 128 atoms): from 1.9 min (1 face) to 6.3 min (13 faces) on 16 vCPUs, summing to 12 min.", "r²SCAN relaxation in a fixed cell, 10 runs (cell with vacuum): from 17 s (36 atoms, 12 k-points, 8 steps) to 65 s (90 atoms, 8 k-points, 7 steps) on 16 vCPUs (AMD EPYC), summing to 5.8 min.", "r²SCAN single point, 12 runs (cell with vacuum): from 12 s (36 atoms, 20 k-points) to 49 s (90 atoms, 15 k-points) on 16 vCPUs (AMD EPYC), summing to 4.5 min.", "r²SCAN single point, 6 runs: from 13 s (18 atoms, 80 k-points) to 34 s (54 atoms, 6 k-points, cell with vacuum) on 4 vCPUs (AMD EPYC), summing to 2.5 min.", "r²SCAN single point with band energies, 5 runs (cell with vacuum): from 56 s (54 atoms, 20 k-points, bands at 29 k-points) to 92 s (90 atoms, 15 k-points, bands at 22 k-points) on 16 vCPUs (AMD EPYC), summing to 5.5 min.", "r²SCAN single point with band energies, 2 runs (18 atoms, bands at 1 k-point): 8 s (30 k-points) and 9 s (45 k-points) on 4 vCPUs (AMD EPYC).", "HSE06 single point with band energies (18 atoms, 30 k-points, bands at 3 k-points): 19 s on 16 vCPUs (AMD EPYC).", "HSE06 single point, 5 runs (6 k-points, cell with vacuum): from 2.7 min (36 atoms) to 13 min (54 atoms) on 16 vCPUs (AMD EPYC), summing to 36 min.", "Together these used 17 vCPU-hours.", "These runs were for 5 cuts of its faces together."]}}